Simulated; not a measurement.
{"formula": "Cs4MnF6", "space_group": "R-3c", "property": "relaxed structure and formation energy", "method": {"name": "r²SCAN+U (U = 1.7 eV on Mn)", "program": "dft", "known_error": "On oxides and halides with a U in our tests, it missed measured formation enthalpies by 0.03 eV per atom and volumes by 1% on average. Its competing phases and elements may have used any of our builds. Put on one zero, their energies agreed within 0.13 meV per atom in nine of ten, but about one magnetic run in fifty ended in another state."}, "notes": ["A learned potential took the relaxation's first steps, and DFT finished it. No distortion of lower symmetry was looked for, except any that an order of spins or orbitals brings, so the crystal may be unstable against one.", "The hull is built from a list of measured and predicted phases of these elements, in the same method. Most of those were relaxed by a learned potential and then loosely by DFT, which in a few left the potential's cell as it was.", "The energies of the metals with a U, and of O₂, F₂ and Cl₂, each have a shift that is fitted to measured formation enthalpies.", "In our tests on fluorides of Cr and Co, the method favoured the metal's higher valence by about 0.2 eV per metal atom, which bears on the energy above the hull.", "A label such as Cs1 counts that element's sites, in the structure's order.", "The formation energy is relative to bcc Cs, Mn's fitted energy and F₂'s fitted energy.", "Our list of phases has no other structure of this formula, so none was compared.", "In our tests on five chlorides and bromides, the gap in r²SCAN with a U was up to 1.5 eV too narrow. We have tested no fluoride, whose gap may be several eV too narrow.", "r²SCAN+U can choose the wrong magnetic order, or give one to a crystal that really has none."], "caution": "Some of these results are doubtful; see the notes after them.", "structure": {"cell": {"a": 11.081, "c": 14.167}, "sites": [["Cs", "6a", 0, 0, 0.25], ["Cs", "18e", 0.3639, 0, 0.25], ["Mn", "6b", 0, 0, 0], ["F", "36f", 0.0171, 0.1665, 0.4121]], "relaxed_in": "r²SCAN+U (U = 1.7 eV on Mn)", "before_relaxation": {"source": "a calculated one from the Alexandria database", "space_group": "R-3c", "cell": {"a": 11.313, "c": 14.302}, "sites": [["Cs", "6a", 0, 0, 0.25], ["Cs", "18e", 0.3664, 0, 0.25], ["Mn", "6b", 0, 0, 0], ["F", "36f", 0.0192, 0.1668, 0.4117]]}}, "values": {"formation_energy_eV_per_atom": -2.936, "energy_above_hull_meV_per_atom": 18, "band_gap_eV": 3.62, "gap_is_direct": true, "least_direct_gap_eV": 3.62, "density_g_per_cm3": 4.63, "volume_Å3_per_atom": 22.83, "magnetic_order": "ferromagnetic", "kind_of_order_is_decided_in_this_method": false, "net_moment_μB_per_formula_unit": 5.0, "dimensions_of_bonding": 3, "is_polar": false, "nearest_neighbours_Å": {"Mn–F": 2.15, "Cs–F": 2.89}, "neighbours": {"Cs1": "6 F at 2.89 Å", "Cs2": "8 F at 3.01 to 3.24 Å", "Mn": "6 F at 2.15 Å [MnF₆ octahedron]", "F": "1 Mn at 2.15 Å and 5 Cs at 2.89 to 3.24 Å"}, "shortest_distances_of_other_pairs_Å": {"Cs–Mn": 3.54}, "lowest_mixture_of_other_formulas": [{"formula": "Cs2MnF4", "space_group": "I4/mmm", "share_of_atoms": 0.636, "formation_energy_eV_per_atom": -3.004, "structure_is_from": "the Materials Project"}, {"formula": "CsF", "space_group": "Fm-3m", "share_of_atoms": 0.364, "formation_energy_eV_per_atom": -2.867, "structure_is_from": "the Materials Project"}], "energy_above_that_mixture_meV_per_atom": 18}, "notes_on_the_results": {"notes": ["The lowest orders that were compared lie within 1 meV per magnetic atom of each other, so in this method the crystal would order only below about 10 K, if at all, unless other pairs of spins couple more strongly.", "The relaxed crystal is itself among the listed phases, one from Alexandria.", "The magnetic order is undecided, since the lowest states are too close to rank with confidence.", "The gap depends on the order: in r²SCAN+U and on the same k-points, another state, with opposed spins and no net moment, has a gap that is 0.06 eV wider.", "Occupations of the d shells' natural orbitals, out of 1 for each spin, with U = 1.7 eV on Mn: Mn, majority 1.00 × 5 and minority 0.07 × 2, 0.03 × 2, 0.02.", "The band gap is direct, at Γ. Both edges of the gap belong to the majority spin."]}, "run_times": {"relaxation_and_ground_state": ["The learned potential PET-OMat, first guess at the structure, which DFT may not use (22 atoms): 8 s on 4 vCPUs (AMD EPYC).", "r²SCAN+U single point, 4 runs (22 atoms, spin-polarised): from 25 s (3×3×3 k-mesh, light settings) to 39 s (3×3×3 k-mesh) on 4 vCPUs (Intel Xeon), summing to 2.1 min.", "r²SCAN+U single point, 5 runs (spin-polarised): from 8 s (44 atoms, 8 k-points, light settings) to 19 s (22 atoms, 108 k-points) on 16 vCPUs, summing to 57 s.", "r²SCAN+U relaxation (22 atoms, 3×3×3 k-mesh, spin-polarised, 5 steps): 20 s on 16 vCPUs (Intel Xeon).", "r²SCAN+U single point with band energies, 2 runs (22 atoms, 108 k-points, spin-polarised): 14 s (bands at 27 k-points) and 25 s (bands at 9 k-points) on 16 vCPUs.", "Together these used 40 vCPU-minutes."]}}